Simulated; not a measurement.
{"formula": "RhPtGe4", "space_group": "C2/c", "property": "orbital make-up of the electronic states", "method": {"name": "r²SCAN, with Löwdin's projections of the states", "program": "our DFT code", "known_error": "In our tests on 61 crystals, our DFT code and VASP agreed within 0.05 eV on a centre and 1 point on a share nine times in ten, but another choice of orbitals often changes a share by 10 to 60% of itself, and typically moves a centre by 0.1 eV, or by 0.3 for an early metal's d and 0.7 for a metal's p."}, "notes": ["Our DFT code projects the states on free atoms' orbitals, made orthogonal by Löwdin's method, and our own script averages over energy, so counts and shares are approximate.", "A shell's centre is the mean energy of the middle 80% of its filled states, over all its element's atoms, and its marks are the means around their 10% and 90% points. Its count includes its share of the bonds, so a formally empty shell has one too.", "Energies are from the Fermi level, and states are counted down to −12 eV, or −17 for Ge 4s and Ge 4p. A shell may have gaps between its marks, so its centre is a mean and needn't be a level. Weight in a distant band can pull a mark far out, and the centre too.", "Densities of states are of both spins, and are converged to about 5%, except beside narrow peaks and in dips. Those at the Fermi level are averaged over about 0.1 eV, so beside a steep edge they take in its tail.", "The rest of the states lies in shells that aren't named, such as most elements' outer s, or in no orbital, as between the atoms. Most metals' empty p shells aren't projected on, so their neighbours' counts and shares take in part of that weight.", "These states are calculated without spin–orbit coupling, which would split Pt 5d."], "structure": {"cell": {"a": 7.926, "b": 13.569, "c": 5.52, "beta": 134.06}, "sites": [["Rh", "4e", 0, 0.0481, 0.25], ["Pt", "4e", 0, 0.698, 0.25], ["Ge", "8f", 0.183, 0.4512, 0.7342], ["Ge", "8f", 0.1901, 0.1946, 0.6179]], "relaxed_in": "r²SCAN", "starting_structure": "a calculated one from the Alexandria database"}, "values": {"filled_shells": {"Rh 4d": {"electrons_per_atom": 8.4, "centre_eV": -2.99, "lower_mark_eV": -5.4, "upper_mark_eV": -1.4}, "Pt 5d": {"electrons_per_atom": 8.9, "centre_eV": -4.03, "lower_mark_eV": -6.3, "upper_mark_eV": -2.2}, "Ge 4s": {"electrons_per_atom": 1.5, "centre_eV": -8.34, "lower_mark_eV": -11.3, "upper_mark_eV": -2.7}, "Ge 4p": {"electrons_per_atom": 2.5, "centre_eV": -3.53, "lower_mark_eV": -8.4, "upper_mark_eV": -0.6}}, "states_at_the_fermi_level_per_eV_per_atom": 0.33, "mean_states_per_eV_per_atom_in_ranges_from_the_fermi_level": {"−1.5 to 0 eV": 0.47, "−0.3 to 0 eV": 0.38, "0 to 0.3 eV": 0.31, "0 to 1.5 eV": 0.3}, "shares_at_the_fermi_level_percent": {"Ge 4p": 68, "Rh 4d": 13, "Ge 4s": 8, "Pt 5d": 5, "the rest": 5}, "states_at_the_fermi_level_per_eV_per_atom_of_its_element": {"Rh 4d": 0.25, "Pt 5d": 0.11, "Ge 4s": 0.039, "Ge 4p": 0.33}}, "ground_state": {"method": "r²SCAN", "program": "our DFT code", "energy_above_hull_meV_per_atom": 99, "magnetic_order": "none"}, "notes_on_the_results": {"notes": ["Within 1.5 eV of the Fermi level the density of states, per eV and atom and averaged over about 0.1 eV, is highest (0.62) at the lower end of that range. Within 1.5 eV of the Fermi level it is lowest (0.24) at +1.00 eV."]}, "run_times": {"this_property": ["Our DFT code, r²SCAN single point with density of states (12 atoms, 7×7×7 k-mesh, 13×13×13 k-mesh for the density of states): 1.7 min on 16 vCPUs (Intel Xeon)."]}}